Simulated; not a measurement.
{"formula": "HfOS", "space_group": "P4/nmm", "property": "refractive index and optical absorption", "method": {"name": "r²SCAN by independent particles, moved to HSE06's gap, without excitons, local fields, phonons or spin–orbit coupling", "program": "dft", "known_error": "In our tests on 54 crystals with direct gaps over 1.2 eV, it missed the refractive index measured below the gap by 3% on average, while Abbe numbers were about a quarter too high, and absorption near the edge was often only half the measured."}, "notes": ["The onsets share the error of HSE06's gap. In our tests on 150 semiconductors to which it gave 1 to 4 eV, HSE06 missed the measured gap by 0.3 eV on average, and was up to about 1 eV too narrow in ionic ones.", "The remaining notes are on the crystal's structure and ground state.", "The gap in r²SCAN is typically 20 to 30% too narrow, by our tests.", "With spin–orbit coupling a gap in r²SCAN is usually too narrow, so it needn't be nearer the real one than the gap without."], "caution": "Some of these results are doubtful; see the notes after them.", "values": {"refractive_index_at_long_wavelengths": 2.82, "electronic_permittivity": 7.95, "refractive_index_at_589_nm": 2.99, "refractive_index_at_589_nm_by_polarisation": {"across c": 3.02, "along c": 2.94}, "birefringence_at_long_wavelengths": 0.051, "birefringence_at_589_nm": 0.079, "abbe_number": null, "onset_of_direct_absorption_at_1_per_μm_eV": 2.81, "onset_above_band_gap_eV": 0.82, "onset_of_direct_absorption_at_10_per_μm_eV": 3.66, "direct_absorption_at_589_nm_per_μm": 0.07, "efficiency_of_an_ideal_solar_cell_0.5_μm_thick_by_direct_absorption_percent": 8.6}, "structure": {"origin_choice": 2, "cell": {"a": 3.568, "c": 6.355}, "sites": [["Hf", "2c", 0.25, 0.25, 0.1962], ["O", "2a", 0.75, 0.25, 0], ["S", "2c", 0.25, 0.25, 0.6291]], "relaxed_in": "r²SCAN", "starting_structure": "a calculated one from the Materials Project"}, "ground_state": {"method": "r²SCAN", "program": "dft", "energy_above_hull_meV_per_atom": 56, "magnetic_order": "none"}, "notes_on_the_results": {"notes": ["Every transition is moved up by 0.47 eV, which makes the least direct gap 1.99 eV, as in HSE06. That is also its band gap.", "The transition across r²SCAN's least direct gap, at Γ, is forbidden or nearly so: its Kane energy 2|p|²/m is under 0.01 eV. The first transition at that point whose mean Kane energy is 1 eV or more lies 1.17 eV higher.", "Direct absorption that is under 1 per μm, but can still matter in a thick piece, begins at the least direct gap of 1.99 eV.", "Some polarisation reaches 1 per μm at 2.74 eV, and at 3.15 eV all of them do, a spread of 0.42 eV. By axis, it is first reached at 2.74 eV across c and 3.15 eV along c.", "Up to 9 eV, the mean ε₂, smoothed by 0.1 eV, has a peak of 13 at 5.7 eV.", "Light of 589 nm lies above the direct gap, so the index there is the real part of a complex one, which we haven't tested and which can change fast with the wavelength. The mean index rises by 0.1458 from 656 to 486 nm, for an Abbe number of 13.7, which doesn't count, since the crystal absorbs at or near those wavelengths.", "Sunlight (AM1.5G) offers 14.9 mA/cm² above the band gap of 1.99 eV, of which a film 500 nm thick on a mirror, with no reflection at its front, absorbs 5.6. With only the radiative loss of a perfect absorber with that gap, a film's efficiency would be 8.6%.", "Spin–orbit coupling, which is left out, narrows the least direct gap by 0.12 eV, and may move the onsets by as much.", "The remaining notes are on the crystal's structure and ground state.", "The crystal lies 56 meV per atom above another structure of this formula, one from the Materials Project in space group P2_13."]}, "run_times": {"this_property": ["HSE06 single point (6 atoms, 128 k-points): 10 s on 16 vCPUs (AMD EPYC).", "r²SCAN single point with independent-particle optics (6 atoms, 192 k-points, 48-point k-mesh for the optics, 67 bands, k·p interpolation between the k-points): 25 s on 4 vCPUs (AMD EPYC).", "r²SCAN single point with independent-particle optics (6 atoms, 192 k-points, 1 k-point for the optics, 20 empty bands): 7 s on 4 vCPUs (AMD EPYC).", "Together these used 4.8 vCPU-minutes."]}}